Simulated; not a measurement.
{"formula": "MnN2O2", "space_group": "P2_1/m", "property": "refractive index and optical absorption", "method": {"name": "r²SCAN+rVV10 by independent particles, moved to HSE06's gap, without excitons, local fields, phonons or spin–orbit coupling", "program": "dft", "known_error": "We have no test on magnets, and in our tests on 54 other crystals with direct gaps over 1.2 eV, it missed the refractive index measured below the gap by 3% on average."}, "notes": ["In a magnet one shift for all transitions is crude, and those within an ion's own shell, which colour many such crystals, are missing. Local fields would lower the index and the absorption most for light polarised perpendicular to its layers. In our tests on four layered semiconductors, that index less the one within the layers was 0.2 to 0.6 too high, so a large birefringence may be half the real one, and a small one many times too small or of the wrong sign.", "The onsets share the error of HSE06's gap. In our tests on 44 magnetic insulators of 3d metals, HSE06 missed the measured gap, mostly an edge of absorption, by 0.7 eV on average, and was usually too wide.", "The remaining notes are on the crystal's structure and ground state.", "Without a U, the gap in r²SCAN+rVV10 of a compound with moments on an open d shell can be several times too narrow.", "r²SCAN+rVV10 can choose the wrong magnetic order, or give one to a crystal that really has none."], "caution": "The crystal's structure or ground state is in some doubt; see the notes after the results.", "structure": {"cell": {"a": 4.908, "b": 2.889, "c": 10.897, "beta": 91.15}, "sites": [["Mn", "2e", 0.2502, 0.25, 0.0006], ["N", "2e", 0.2474, 0.25, 0.4358], ["N", "2e", 0.2506, 0.25, 0.3356], ["O", "2e", 0.5895, 0.25, 0.0864], ["O", "2e", 0.913, 0.25, 0.9133]], "relaxed_in": "r²SCAN+rVV10", "starting_structure": "a calculated one from the Alexandria database"}, "values": {"refractive_index_at_long_wavelengths": 1.86, "electronic_permittivity": 3.45, "refractive_index_at_589_nm": 1.92, "refractive_index_at_589_nm_by_polarisation": {"perpendicular to the ab plane": 1.75, "along b": 2.0, "along a": 2.0}, "birefringence_at_long_wavelengths": 0.205, "birefringence_at_589_nm": 0.252, "abbe_number": 17, "onset_of_direct_absorption_at_1_per_μm_eV": 4.0, "onset_above_band_gap_eV": 0.1, "onset_of_direct_absorption_at_10_per_μm_eV": 4.29, "direct_absorption_at_589_nm_per_μm": 0, "efficiency_of_an_ideal_solar_cell_0.5_μm_thick_by_direct_absorption_percent": 0.0}, "ground_state": {"method": "r²SCAN+rVV10", "program": "dft", "energy_above_hull_meV_per_atom": 96, "magnetic_order": "antiferromagnetic", "kind_of_order_is_decided_in_this_method": false}, "notes_on_the_results": {"notes": ["Every transition is moved up by 1.46 eV, which makes the least direct gap 4.00 eV, as in HSE06. The band gap in HSE06 is 3.90 eV, and without phonons nothing is absorbed between the two.", "The transition across r²SCAN+rVV10's least direct gap is weak: its Kane energy 2|p|²/m is 0.23 eV, as a mean over polarisations. That is summed over the 2 transitions within about 0.03 eV of the lowest. The first transition at that point whose mean Kane energy is 1 eV or more lies 0.62 eV higher.", "Some polarisation reaches 1 per μm at 4.00 eV, and at 4.32 eV all of them do, a spread of 0.32 eV. The first polarisation lies along b and the last at 26° from c, 90° apart.", "Up to 11 eV, the mean ε₂, smoothed by 0.1 eV, has peaks of 4.9 at 5.4 eV, 3.7 at 7.0 eV and 2.0 at 8.9 eV.", "The remaining notes are on the crystal's structure and ground state.", "The crystal's relaxation began in space group C2/m with 5 atoms in the primitive cell, and didn't keep that symmetry.", "The magnetic order is undecided, since the lowest states are too close to rank with confidence.", "The gap depends on the order: in r²SCAN+rVV10 and on the same k-points, another state, with a net moment of 3.0 μB per formula unit, has a gap that is 0.35 eV narrower."]}, "run_times": {"this_property": ["HSE06 single point with band energies, 2 runs (20 atoms, 24 k-points, spin-polarised): 27 s (bands at 1 k-point) and 46 s (bands at 8 k-points) on 16 vCPUs (AMD EPYC).", "r²SCAN+rVV10 single point with independent-particle optics (20 atoms, 192 k-points, 159 bands, k·p interpolation between the k-points, spin-polarised): 90 s on 16 vCPUs (AMD EPYC).", "r²SCAN+rVV10 single point with independent-particle optics (20 atoms, 192 k-points, 1 k-point for the optics, 53 empty bands, spin-polarised): 67 s on 16 vCPUs (AMD EPYC).", "Together these used 61 vCPU-minutes."]}}